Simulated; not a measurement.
{"formula": "Mn4NiPt5", "space_group": "Pmmm", "property": "magnetic ground state among collinear orders", "method": {"name": "r²SCAN", "program": "dft", "known_error": "On metals of V to Ni other than oxides and halides in our tests, it told rightly whether a magnet has a net moment or is an antiferromagnet in 82 of 96, made strong magnets' net moments 14% too large on average, and gave moments to 13 of 22 that have no magnetic order. Its competing phases and elements may have used any of our builds. Put on one zero, their energies agreed within 0.13 meV per atom in nine of ten, but about one magnetic run in fifty ended in another state."}, "notes": ["The moments are spins alone, and a site's is that within a sphere whose radius is about 0.4 of its atom's shortest bond.", "A label such as Mn1 counts that element's sites, in the structure's order.", "The values with spin–orbit coupling rest on a further run, with no atom moved and the spins started along c. All the others leave it out.", "Plain r²SCAN's moments in the antiferromagnetic metals that we tested were about right where the measured ones are large, but 1 to 2 μB too high where those are about 2 μB or less. Plain r²SCAN also gives moments, small or large, to many metals that have no magnetic order.", "r²SCAN's large moments on Mn made several metals' volumes over 5% too large in our tests."], "caution": "Some of these results are doubtful; see the notes after them.", "values": {"magnetic_order": "antiferromagnetic", "kind_of_order_is_decided_in_this_method": true, "net_moment_μB_per_formula_unit": 0.0, "site_moments_μB": {"Mn1": [3.97, -3.97], "Mn2": [4.02, -4.02], "Ni": [0.97, -0.97]}, "with_spin_orbit": {"sizes_of_spin_moments_μB": {"Mn": 3.98, "Ni": 0.96}}, "without_it_on_the_same_k_points": {"sizes_of_spin_moments_μB": {"Mn": 4.0, "Ni": 0.98}}, "list_of_orders": [{"order": "the ground state's order (spins opposed in all of the Mn1–Mn1 pairs at 2.81 Å, all of the Mn2–Mn2 pairs at 2.86 Å, all of the Mn1–Mn2 pairs at 2.87 Å and none of the Mn1–Mn1 pairs at 5.41 Å)", "energy_meV_per_magnetic_atom": -169}, {"order": "spins opposed in all of the Mn1–Mn1 pairs at 2.81 Å, all of the Mn2–Mn2 pairs at 2.86 Å, all of the Mn1–Mn2 pairs at 2.87 Å and all of the Mn1–Mn1 pairs at 5.41 Å", "energy_meV_per_magnetic_atom": -157}, {"order": "spins opposed in all of the Mn1–Mn1 pairs at 2.81 Å, all of the Mn2–Mn2 pairs at 2.86 Å, none of the Mn1–Mn2 pairs at 2.87 Å and none of the Mn1–Mn1 pairs at 5.41 Å", "energy_meV_per_magnetic_atom": -148}, {"order": "parallel spins", "energy_meV_per_magnetic_atom": 0}]}, "structure": {"cell": {"a": 2.807, "b": 3.653, "c": 14.01}, "sites": [["Mn", "2q", 0, 0, 0.193], ["Mn", "2q", 0, 0, 0.3981], ["Ni", "1a", 0, 0, 0], ["Pt", "1h", 0.5, 0.5, 0.5], ["Pt", "2t", 0.5, 0.5, 0.0967], ["Pt", "2t", 0.5, 0.5, 0.2979]], "relaxed_in": "r²SCAN", "starting_structure": "a calculated one from the Alexandria database"}, "ground_state": {"method": "r²SCAN", "program": "dft", "energy_above_hull_meV_per_atom": 13}, "notes_on_the_results": {"notes": ["By their coarse meshes of k-points, the list's energies can be several meV off.", "Spins are parallel out to 2.70 Å, and opposed in all of the Mn1–Mn1 pairs at 2.81 Å and in all of the Mn2–Mn2 pairs at 2.81 Å.", "This is the lowest state found from 45 collinear starts. The list's distances and energies, per Mn or Ni atom, are from rougher runs with fewer k-points, on one structure close to the final one. With the two compared states relaxed and with the full k-points, this state lies 140 meV per Mn or Ni atom below parallel spins. The list leaves out further states, from −93 up."]}}